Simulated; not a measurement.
{"formula": "Mg3Pt4In", "space_group": "I4/mmm", "property": "relaxed structure and formation energy", "method": {"name": "r²SCAN", "program": "our DFT code", "known_error": "On alloys and other crystals with few anions or none in our tests, it missed measured formation enthalpies by 0.05 eV per atom and volumes by 1.5% on average. Its competing phases and elements may have used any of our builds. Put on one zero, their energies agreed within 0.13 meV per atom in nine of ten, but about one magnetic run in fifty ended in another state."}, "notes": ["A learned potential took the relaxation's first steps, and DFT finished it. No distortion of lower symmetry was looked for, except any that an order of spins or orbitals brings, so the crystal may be unstable against one.", "The values with spin–orbit coupling rest on a further run, with no atom moved. All the others leave it out. In our tests on six compounds, our DFT code and VASP differed by 0.01 eV per atom on average in the coupling's effect on the formation energy.", "The hull is built from a list of measured and predicted phases of these elements, in the same method. Most of those were relaxed by a learned potential and then loosely by DFT, which in a few left the potential's cell as it was.", "In our tests the cohesive energies of 22 transition metals missed by 0.4 eV per atom on average, and a compound carries its elements' errors in proportion.", "The states at the Fermi level are averaged over about 0.1 eV.", "A label such as Mg1 counts that element's sites, in the structure's order.", "The formation energy is relative to hcp Mg, fcc Pt and tetragonal In.", "Our list of phases has no other structure of this formula, so none was compared."], "structure": {"cell": {"a": 4.193, "c": 14.54}, "sites": [["Mg", "2a", 0, 0, 0], ["Mg", "4e", 0, 0, 0.2491], ["Pt", "8g", 0, 0.5, 0.1275], ["In", "2b", 0, 0, 0.5]], "relaxed_in": "r²SCAN", "before_relaxation": {"source": "a calculated one from the Alexandria database", "space_group": "I4/mmm", "cell": {"a": 4.242, "c": 14.567}, "sites": [["Mg", "2a", 0, 0, 0], ["Mg", "4e", 0, 0, 0.2493], ["Pt", "8g", 0, 0.5, 0.1278], ["In", "2b", 0, 0, 0.5]]}}, "values": {"formation_energy_eV_per_atom": -0.838, "energy_above_hull_meV_per_atom": 3, "cohesive_energy_eV_per_atom": 4.62, "band_gap_eV": 0.0, "states_at_fermi_level_per_eV_per_atom": 0.2, "unenhanced_sommerfeld_coefficient_mJ_per_K2_per_mol_of_atoms": 0.47, "density_g_per_cm3": 12.58, "volume_Å3_per_atom": 15.98, "magnetic_order": "none", "formation_energy_with_spin_orbit_eV_per_atom": -0.799, "band_gap_with_spin_orbit_eV": 0.0, "states_at_fermi_level_with_spin_orbit_per_eV_per_atom": 0.2, "dimensions_of_bonding": 3, "is_polar": false, "nearest_neighbours_Å": {"Mg–Pt": 2.74, "Pt–In": 2.8}, "neighbours": {"Mg1": "8 Pt at 2.80 Å and 4 In at 2.96 Å [cuboctahedron]", "Mg2": "8 Pt (4 at 2.74 and 4 at 2.76 Å) and 4 Mg at 2.96 Å [cuboctahedron]", "Pt": "6 Mg (2 at 2.74, 2 at 2.76 and 2 at 2.80 Å), 2 In at 2.80 Å and 4 Pt at 2.96 Å [cuboctahedron]", "In": "8 Pt at 2.80 Å and 4 Mg at 2.96 Å [cuboctahedron]"}, "lowest_mixture_of_other_formulas": [{"formula": "MgPt", "space_group": "P4/mmm", "share_of_atoms": 0.75, "formation_energy_eV_per_atom": -0.912, "structure_is_by_analogy": true}, {"formula": "PtIn", "space_group": "P6_3/mmc", "share_of_atoms": 0.25, "formation_energy_eV_per_atom": -0.626, "structure_is_from": "OQMD"}], "energy_above_that_mixture_meV_per_atom": 3}, "notes_on_the_results": {"notes": ["The relaxed crystal is itself among the listed phases, one from Alexandria.", "No lower state came from starting with parallel spins."]}, "run_times": {"relaxation_and_ground_state": ["The learned potential PET-MAD, first guess at the structure, which DFT may not use (8 atoms): 16 s on 4 vCPUs (AMD EPYC).", "Our DFT code, r²SCAN single point, 5 runs (8 atoms): from 7 s (243 k-points, light settings) to 17 s (800 k-points) on 4 vCPUs (AMD EPYC), summing to 54 s.", "Our DFT code, r²SCAN relaxation (8 atoms, 400 k-points, 6 steps): 16 s on 4 vCPUs (AMD EPYC).", "Our DFT code, r²SCAN single point with band energies (8 atoms, 400 k-points, bands at 172 k-points): 16 s on 4 vCPUs (AMD EPYC).", "Our DFT code, r²SCAN single point with density of states (8 atoms, 147 k-points, 1,176-point k-mesh for the density of states): 11 s on 4 vCPUs (AMD EPYC).", "Our DFT code, r²SCAN+SOC single point with density of states (8 atoms, 147 k-points, 1,176-point k-mesh for the density of states): 15 s on 16 vCPUs (AMD EPYC).", "Together these used 12 vCPU-minutes."]}}